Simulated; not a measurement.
{"formula": "Cd2Si2AsP3", "space_group": "C2", "property": "spin–orbit splittings at the band edges", "method": {"name": "r²SCAN with spin–orbit coupling", "program": "dft", "known_error": "In our tests on 11 semiconductors with no atom heavier than tellurium, r²SCAN's split-off energies were typically 5% under the measured ones (in Carrier and Wei, arXiv:cond-mat/0403409), while its gaps are usually too narrow, and its spin splittings have had only one test against measurement (Sakano et al., arXiv:1205.3005)."}, "notes": ["The bands, and so the gap, were made self-consistent with spin–orbit coupling, with no atom moved.", "Coordinates of k are in the reciprocal axes of the conventional cell.", "The remaining notes are on the crystal's structure and ground state.", "The gap in r²SCAN is typically 20 to 30% too narrow, by our tests."], "structure": {"cell": {"a": 12.007, "b": 5.73, "c": 5.77, "beta": 118.15}, "sites": [["Cd", "4c", 0.1289, 0, 0.8714], ["Si", "4c", 0.1271, 0.487, 0.3822], ["As", "2a", 0, 0.7015, 0], ["P", "2b", 0, 0.2859, 0.5], ["P", "4c", 0.2497, 0.2394, 0.2969]], "relaxed_in": "r²SCAN", "starting_structure": "a calculated one from the Open Quantum Materials Database"}, "values": {"r²SCAN_gap_without_the_coupling_eV": 1.53, "r²SCAN_gap_with_the_coupling_eV": 1.52, "valence_top_at": "near k = (0.01, 0, −0.01)", "conduction_bottom_at": "near k = (0.01, 0, −0.01)", "valence_spin_splitting_meV": 3, "valence_spin_splitting_coefficient_α_eV_Å": 0.17, "conduction_spin_splitting_meV": 1, "conduction_spin_splitting_coefficient_α_eV_Å": 0.1}, "ground_state": {"method": "r²SCAN", "program": "dft", "energy_above_hull_meV_per_atom": 3, "magnetic_order": "none"}, "notes_on_the_results": {"notes": ["Without the coupling, neither edge is a threefold level that lies clear of the other bands, so no split-off energy is given.", "Spins at the valence edge: the band's two branches lie 2.5 meV apart. The edge lies 0.009 Å⁻¹ from Γ, where time reversal makes them meet, and under 1 meV higher than the band there. Near Γ they part by 2αk, with a linear coefficient α of 0.17 eV Å roughly along [1 0 3], 0.13 along [0 1 0], and next to nothing at right angles to both. The spins turn the opposite way to k as k goes round the point, in Dresselhaus's pattern. Their component along any one axis makes up at most 64% of their squared length, with each direction of k weighted by its splitting squared.", "Spins at the conduction edge: the band's two branches lie within 1 meV of each other. Near Γ they part by 2αk, with a linear coefficient α of 0.10 eV Å across [1 0 1] and next to nothing along it. The spins turn the opposite way to k as k goes round the point, in Dresselhaus's pattern. Their component along any one axis makes up at most 53% of their squared length, with each direction of k weighted by its splitting squared."]}, "run_times": {"this_property": ["r²SCAN+SOC single point with band energies (8 atoms, 60 k-points, with a search for the band edges): 63 s on 16 vCPUs (AMD EPYC)."]}}